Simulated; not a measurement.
{"step": "Co(CH3C(O)CC(CH3)O)(acac)2* → Co(acac)2* + CH3C(O)CC(CH3)O*", "abbreviations": {"acac": "acetylacetonate, C5H7O2"}, "face": "CoSi₂(110)", "about": "Part of a network of reactions for the thermal atomic layer deposition of CoSi2 on itself. The slab was cut from the crystal at rev-vdW-DF2's lattice (a = 5.349 Å), and is 7.6 Å thick, with its lowest 60% of atoms held and Co and Si outermost. In rev-vdW-DF2 its surface energy is 16% above that of the lowest face that was tried, (111), at chemical potentials midway between those of the film's equilibria with its two neighbouring solids. In rev-vdW-DF2's tests of this slab with Cl, CO and an adatom, a finer k-mesh than the energies' moved an energy of adsorption by up to 0.03 eV (1.8%), a wider cell (where the site was the same) by 0.02 eV (1.3%), and more held layers by 0.03 eV (1.8%), where the percentages are of those energies' mean size.", "method": "Plane-wave PAW DFT in our DFT code. rev-vdW-DF2 made the structures and vibrations, from starts that learned potentials proposed, and r²SCAN+rVV10, optB88-vdW and RPBE are single points on those structures. optB88-vdW is close kin to rev-vdW-DF2, so their agreement shows little, and RPBE has no dispersion, so it binds large fragments too weakly. A star marks what is adsorbed. Each fragment is alone in its cell on a clean face, where a film that grows is crowded and rough. Energies are electronic, with no zero-point energy unless they say so. The slab is Co40Si80, with its lowest 72 atoms held, in a cell of 1.62 nm² by 27.5 Å, with a dipole correction. Its k-mesh is 2×2 shifted for structures and 2×2 shifted for energies, which are extrapolated from a Gaussian smearing of 0.2 eV. Each energy had a search for lower electronic states. rev-vdW-DF2's also tested for a magnet, and the other methods have spin only where it found one. Wavenumbers are with the slab held still, so by the reduced mass the stretch of a bond to one of its atoms is too low, by up to about half where that atom is much the lighter. Reactants and products are each at their lowest found, and apart, from runs that aren't among those timed here. For a metal complex that any cycle doses, a whole silane, H2, O2, O3 and N2O, that is only among the forms in which it lands from the gas. Atoms count as bonded within 1.22 times the sum of their covalent radii plus 0.1 Å, and hollows of different stacking aren't told apart.", "search": "The learned potential PET-MAD began 32 scans, and refined the lowest, which it also tried at 24 other places. Another learned potential climbed from 32 copies of the lowest tops. DFT tried 4 of the lowest paths, and a lower one may exist. Moves between sites and conformers are taken to be faster than the step. One calculator jumped between all these structures, which is the likely cause of any warning on its trajectory's energy.", "known_errors": ["Against 15 barriers of small molecules on Ru, Rh, Ir and NiAl, derived from measurements (three are those of functionals that match molecular beams, one of them RPBE), the mean absolute error was 0.41 eV (46% of the mean size) in rev-vdW-DF2, 0.50 (55%) in r²SCAN+rVV10, 0.35 (39%) in optB88-vdW and 0.16 (18%) in RPBE. On average rev-vdW-DF2 put the 7 from the gas 0.56 eV (77%) too low, the 5 splittings on the surface 0.29 eV (31%) too low and the 3 recombinations 0.28 eV (22%) too high. In rev-vdW-DF2, 29 differences between them of over 0.2 eV (0.87 on average) were 58% off, and 86% had the right sign. So rev-vdW-DF2 missed our pass mark (0.2 eV and 25%, with differences under 50% off and 85% right in sign). RPBE met it. Trends between faces are barely tested. No measured case had a halogen, a precursor or a large ligand, or was on Mo or a silicide.", "In all 26 whole reactions that were checked against tabulated enthalpies (of metal halides, carbonyls and RuO₄), all four methods put the way from the gaseous precursor to the film too far uphill, by a mean 1.6 to 1.9 eV a molecule (47% to 57% of the mean size). Their spread doesn't show this error, and how it's shared among the steps is unknown.", "A random 162 steps were searched again on PET-MAD alone, about three times as hard and from another seed. In rev-vdW-DF2 its top was over 0.1 eV lower (about 14% of a typical barrier) in 24, and that much higher in 11. Only 10 of the lower ones were converged saddles that lead to the products, and those were at most 0.5 eV lower.", "As a test of the program alone, VASP made r²SCAN+rVV10 single points on the same structures for 1099 steps of smaller fragments without spin. Its barriers differed from our DFT code's by a mean 0.004 eV (0.6% of their mean size), and by at most 0.03."], "outcome": "The top is a saddle that was converged on DFT's forces, with a negative curvature along its mode. DFT relaxations from its two sides gave the structures before and after it. Those could stop at 0.05 eV/Å, so either may be a shelf and no true minimum. The saddle's mode hardly changes the reacting Co–O distance, so it's mainly another motion, such as a turn, a slide or an approach to the slab.", "top_above_the_reactants_eV": {"rev-vdW-DF2": 0.17, "r²SCAN+rVV10": 0.15, "optB88-vdW": 0.14, "RPBE": -0.03, "range": "0.20 eV, 163% of their mean size (0.03 eV without RPBE)"}, "reaction_energy_eV": {"rev-vdW-DF2": -0.9, "r²SCAN+rVV10": -0.52, "optB88-vdW": -0.9, "RPBE": -0.87, "range": "0.38 eV, 48% of their mean size (0.38 eV without RPBE)", "signs": "agree"}, "rates": {"about": "By transition-state theory, at kT/h over the highest in free energy of the top and the two sides, with no tunnelling, diffusion or count of equivalent paths. Where two fragments meet, a constant is per site, and is to be multiplied by both coverages. The adsorbate's atoms vibrate harmonically on a rigid slab, with imaginary modes and those under 50 cm⁻¹ raised to that, which understates the entropy of what is loosely bound.", "°C": [200, 300, 400], "forward": {"rev-vdW-DF2_zero_point_change_to_the_top_eV": 0.0, "rev-vdW-DF2_prefactor_over_the_top_at_300_°C_per_s": "4.2e+12", "log10_rate_constant_per_s": {"rev-vdW-DF2": [10.9, 11.2, 11.4], "r²SCAN+rVV10": [11.0, 11.3, 11.5], "optB88-vdW": [11.1, 11.4, 11.6], "RPBE": [12.9, 12.9, 12.9], "range": [2.0, 1.7, 1.5], "range_without_RPBE": [0.2, 0.2, 0.2]}}, "backward": {"rev-vdW-DF2_zero_point_change_to_the_top_eV": -0.02, "rev-vdW-DF2_prefactor_over_the_top_at_300_°C_per_s": "1.7e+13", "log10_rate_constant_per_s": {"rev-vdW-DF2": [2.0, 4.0, 5.4], "r²SCAN+rVV10": [6.2, 7.5, 8.4], "optB88-vdW": [2.2, 4.2, 5.6], "RPBE": [4.3, 5.9, 7.1], "range": [4.2, 3.5, 3.0], "range_without_RPBE": [4.2, 3.5, 3.0]}}}, "in_rev-vdW-DF2": {"apart": {"Co(CH3C(O)CC(CH3)O)(acac)2*": "Co to 1 Co and 1 Si; C to 1 Si; O to 1 Si (×3); C to 1 Co (×3); O to 1 Co; C to 1 Co and 1 Si", "Co(acac)2*": "Co to 1 Co and 1 Si; C to 1 Co (×2); O to 1 Si (×2); C to 1 Si", "CH3C(O)CC(CH3)O*": "O to 1 Si (×2); C to 1 Co and 1 Si; C to 1 Si"}, "along_the_path": {"before": {"eV_against_the_top_on_the_structures_mesh": -0.17, "parting_Co1–O42_Å": 2.12, "bonded": "Co to 1 Co and 1 Si; C to 1 Si; O to 1 Si (×3); C to 1 Co (×3); O to 1 Co; C to 1 Co and 1 Si"}, "top": {"eV_against_the_top_on_the_structures_mesh": 0.0, "parting_Co1–O42_Å": 2.95, "bonded": "Co to 1 Co and 1 Si; C to 1 Si (×2); O to 1 Si (×3); C to 1 Co (×3); O to 1 Co"}, "after": {"eV_against_the_top_on_the_structures_mesh": -0.03, "parting_Co1–O42_Å": 2.83, "bonded": "Co to 1 Co and 1 Si; C to 1 Si (×2); O to 1 Si (×3); C to 1 Co (×3); O to 1 Co (×2)"}}, "at_the_top": {"bonds_to_the_slab_Å": {"Co1–Si(s)": [2.29], "Co1–Co(s)": [2.57], "C6–Si(s)": [1.94], "O7–Si(s)": [1.77], "C8–Co(s)": [2.17], "C10–Co(s)": [2.14], "O15–Si(s)": [1.79], "O29–Co(s)": [2.02], "O35–Si(s)": [1.74], "C36–Si(s)": [1.88], "C37–Co(s)": [2.31]}, "own_bonds_Å": {"C2–C6": 1.52, "Co1–O7": 2.12, "C6–O7": 1.44, "C6–C8": 1.51, "C8–C10": 1.4, "C10–C11": 1.51, "Co1–O15": 1.99, "C10–O15": 1.44, "C16–C20": 1.51, "Co1–O21": 1.93, "C20–O21": 1.28, "C20–C22": 1.41, "C22–C24": 1.4, "C24–C25": 1.49, "Co1–O29": 1.86, "C24–O29": 1.3, "C30–C34": 1.5, "C34–O35": 1.34, "C34–C36": 1.38, "C36–C37": 1.49, "C37–C38": 1.51, "C37–O42": 1.26}, "bader_charge_e": -3.58, "bader_charges_e": {"Co1": 0.88, "C2": 0.03, "C6": -0.09, "O7": -1.27, "C8": -0.12, "C10": 0.32, "C11": 0.04, "O15": -1.26, "C16": 0.02, "C20": 0.77, "O21": -1.11, "C22": -0.04, "C24": 0.68, "C25": 0.01, "O29": -1.11, "C30": 0.03, "C34": 0.57, "O35": -1.33, "C36": -0.73, "C37": 0.79, "C38": 0.0, "O42": -1.09}, "work_function_eV": {"clean": 5.1, "with_it": 3.71}, "d_band_centre_of_the_bonded_atoms_when_clean_eV": -1.15, "moment_of_the_cell_μB": 1.21, "largest_move_of_a_slab_atom_Å": 0.39, "wavenumbers_cm-1": "81i 50 63 73 80 87 90 104 109 120 131 140 145 151 156 160 167 182 183 188 196 209 215 224 237 250 253 263 269 280 285 296 316 329 365 383 407 434 442 447 450 474 481 493 521 539 566 570 606 616 636 639 674 703 762 770 810 870 876 920 921 933 941 975 980 997 1000 1002 1009 1012 1013 1015 1018 1025 1061 1109 1149 1185 1187 1216 1265 1273 1331 1341 1344 1346 1348 1352 1367 1393 1404 1407 1410 1413 1415 1418 1421 1423 1427 1430 1433 1463 1476 1478 1498 1527 2911 2914 2923 2928 2950 2952 2974 2983 2985 2985 3003 3008 3013 3019 3035 3036 3038 3048 3048 3114", "structure_Å": "Co1 0.00 0.00 1.81; C2 0.67 4.01 2.69; H3 1.71 4.23 2.37; H4 0.15 4.97 2.82; H5 0.70 3.48 3.65; C6 -0.02 3.15 1.65; O7 0.74 1.95 1.44; C8 -1.48 2.94 1.95; H9 -1.88 3.76 2.55; C10 -2.33 1.83 1.93; C11 -3.44 1.71 2.93; H12 -4.23 1.02 2.58; H13 -3.02 1.30 3.87; H14 -3.89 2.69 3.13; O15 -1.88 0.55 1.45; C16 -0.27 0.21 6.00; H17 -0.56 1.26 6.12; H18 0.43 -0.06 6.80; H19 -1.18 -0.40 6.11; C20 0.31 0.00 4.63; O21 -0.47 0.29 3.66; C22 1.63 -0.48 4.50; H23 2.19 -0.68 5.41; C24 2.30 -0.73 3.30; C25 3.70 -1.23 3.28; H26 4.07 -1.43 4.29; H27 4.36 -0.49 2.79; H28 3.77 -2.15 2.67; O29 1.74 -0.56 2.13; C30 -3.05 -2.00 3.46; H31 -2.72 -0.96 3.32; H32 -2.30 -2.50 4.09; H33 -4.02 -1.99 3.98; C34 -3.20 -2.67 2.13; O35 -4.38 -2.40 1.55; C36 -2.28 -3.54 1.58; C37 -1.00 -3.81 2.30; C38 -0.83 -5.09 3.07; H39 -1.39 -5.93 2.63; H40 -1.24 -4.91 4.08; H41 0.23 -5.35 3.16; O42 -0.17 -2.88 2.44; Co(s) 1.91 -0.42 0.13; Si(s) -0.26 -1.17 -0.14; Si(s) -0.41 3.85 -0.12; Si(s) 1.78 1.91 0.01; Co(s) -2.61 2.92 0.11; Si(s) -2.69 0.54 -0.14; Si(s) -4.95 -2.69 -0.07; Si(s) -2.55 -4.41 -0.06; Co(s) -0.34 -3.44 0.12"}}, "notes": ["Whatever has over nine atoms other than H is in a wider cell than the rest. Each energy is taken against its own cell's clean slab."], "doubts": ["Some of these results are doubtful; see the notes after them."], "notes_on_the_results": {"doubts": ["CH3C(O)CC(CH3)O* moves distant atoms of the slab by up to 0.45 Å, so its energy may include a change of the face itself."]}, "run_times": ["a search for a fragment's poses with the learned potential PET-MAD (162 atoms): 3,479 s on 16 vCPUs (AMD EPYC).", "a search for a step's saddles with the learned potential PET-MAD (162 atoms): 3,522 s on 16 vCPUs (Intel Xeon).", "rev-vdW-DF2 search for a saddle and its ends in our DFT code, with the learned potential PET-MAD choosing the steps (162 atoms): 7,164 s on 16 vCPUs (Intel Xeon).", "rev-vdW-DF2 relaxation of a slab in our DFT code (120 atoms): 55 s on 16 vCPUs (AMD EPYC).", "rev-vdW-DF2 single point on a slab in our DFT code, with a search for lower electronic states, 3 runs (120 to 162 atoms): 70 to 473 s each on 16 vCPUs (AMD EPYC, Intel Xeon).", "r²SCAN+rVV10 single point on a slab in our DFT code, with a search for lower electronic states, 2 runs (120 to 162 atoms): 239 to 855 s each on 16 vCPUs (AMD EPYC).", "optB88-vdW single point on a slab in our DFT code, with a search for lower electronic states, 2 runs (120 to 162 atoms): 33 to 448 s each on 16 vCPUs (AMD EPYC).", "RPBE single point on a slab in our DFT code, with a search for lower electronic states, 2 runs (120 to 162 atoms): 49 to 736 s each on 16 vCPUs (AMD EPYC).", "searches for saddles and their ends with a learned potential, and not DFT (162 atoms): 38 s on one shared H100.", "rev-vdW-DF2 force constants of an adsorbate by finite differences in our DFT code, 7 runs (162 atoms): 1,691 to 4,554 s each on 16 vCPUs (AMD EPYC, Intel Xeon)."]}